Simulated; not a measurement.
{"property": "migration barrier of a dopant or an impurity", "host": "La2O3", "host_structure": "hexagonal", "guest": "S", "defect": "interstitial S", "charge": 2, "unpaired_electrons": 0, "choice_of_charge": "A rough first look in r²SCAN tried the charges +2, 0 and −2. This one was taken as the lowest of those over part of the gap. It needn't be the stable one at a given Fermi level.", "definition": "The highest point of the lowest path that was found on which the guest can travel without end in at least one direction, counted from the defect's lowest form (a form is a relaxed local minimum), at a fixed charge and spin. As for diffusion in equilibrium, the path needn't pass through that form, though a guest that starts there has to get out of it first. The guest may take a host atom's site while that atom stays beside it (within 3.3 Å for the lowest form, unless the path has a lower one, and about 4.7 Å on the way, or 0.3 Å more in the larger cell). It leaves out the energy to form the defect, and any trapping at others.", "method": "Plane-wave PAW DFT in our DFT code, on the host's r²SCAN lattice, with the supercell fixed and all atoms free. Forms were relaxed from many starts and joined by climbing-image elastic bands, in r²SCAN at 420 eV, in 90 sites with one mean-value k-point. The search then went on from its low forms and hops in 240 sites with the Γ point. In all it took 148 relaxations and 116 bands in r²SCAN. r²SCAN's barrier is from single points on the deciding structures, at 520 eV with one mean-value k-point. HSE06's adds to each of those the change from r²SCAN to HSE06 in the 90-site cell, where both relaxed the forms and the bands. HSE06 had no search of its own. The barrier has no spin polarisation. Single points at 420 eV, with the searches' k-points, then tested the lowest form and the highest saddle against r²SCAN's triplet and, if that lay under 2.5 eV above, against a start with opposite spins. Warnings about magnetism can come from those. A charged cell has a uniform background, and no correction, which would nearly cancel in a barrier. There is no zero-point, thermal, spin–orbit or added dispersion term.", "known_errors": "Against measured barriers of interstitials, r²SCAN missed 13 in covalent semiconductors, mostly silicon, by 0.11 eV on average (at worst 0.75 too low); 5 of H, Li and He in TiO₂, SnO₂ and In₂O₃ by 0.42 eV on average (at worst 1.15 too low); and 10 loosely measured ones, most in nitrides, by 0.43 eV on average (at worst 1.15 too low). HSE06 did about as well. None was of a halogen or in HfO₂, ZrO₂ or Al₂O₃, and a measured barrier can include trapping or be along a harder direction. The search can miss a lower form or path. A second one, with other random starts and twice the effort, moved 3 of 97 barriers by over 0.1 eV. VASP, on the same structures, came within 0.02 eV of 18 r²SCAN barriers of closed-shell defects in hosts with a gap, on average, and 0.11 at worst.", "migration_barrier_eV": {"r2SCAN": 1.24, "HSE06": 1.19}, "r2SCAN_barrier_is_for_travel": "within the (0 0 1) plane", "directions": {"about": "These are r²SCAN's as relaxed, and those by extent count from form A. Directions and planes are in the conventional cell, and stand for their equivalents, which together may span more dimensions than one path does. All but the lowest had a lighter search, and so are upper bounds.", "r2SCAN_barriers_by_extent_of_travel_eV": {"within the (0 0 1) plane": 1.24, "in all three dimensions": 1.41}}, "path": {"about": "Structures and energies here are r²SCAN's as relaxed, before the final single points, and energies count from form A. A letter stands for all of a form's copies by symmetry, and a hop may be taken either way. Up to five of the lowest forms are listed, with those on the path. Other atoms than those named may lie well off their sites.", "forms": {"A": {"r2SCAN_energy_eV": 0.0, "is": "S between the sites. Nearest to the guest are 2 O at 1.61 Å."}, "B": {"r2SCAN_energy_eV": 0.03, "is": "S between the sites. Nearest to the guest are 2 O at 1.61 to 1.62 Å."}, "C": {"r2SCAN_energy_eV": 0.65, "is": "S between the sites. Nearest to the guest are 2 O at 1.59 to 1.62 Å."}, "D": {"r2SCAN_energy_eV": 0.66, "is": "S between the sites. Nearest to the guest are 2 O at 1.60 to 1.63 Å."}, "E": {"r2SCAN_energy_eV": 0.87, "is": "S between the sites. Nearest to the guest are 2 O at 1.60 to 1.62 Å."}}, "hops": [{"hop": 1, "between": ["C", "C"], "largest_moves": "S by 0.7 Å, O by 0.6 Å and O by 0.6 Å", "r2SCAN_energies_along_it_eV": [0.65, 0.74, 1.24, 0.74, 0.65], "is_the_highest": true}, {"hop": 2, "between": ["C", "C"], "largest_moves": "S by 1.5 Å", "r2SCAN_energies_along_it_eV": [0.65, 0.74, 1.18, 0.74, 0.65]}, {"hop": 3, "between": ["C", "C"], "largest_moves": "S by 0.9 Å", "r2SCAN_energies_along_it_eV": [0.65, 0.7, 0.73, 0.69, 0.65]}], "a_sequence_of_hops_that_repeats": [1, 2, 3], "at_the_highest_saddle": "Nearest to the guest are 1 O at 1.62 Å and 2 O at 2.01 Å.", "r2SCAN_top_of_the_lowest_path_found_that_passes_through_A_as_relaxed_eV": 1.24, "in_HSE06": "Its value is from another path than this one, which comes close in r²SCAN."}, "r2SCAN_as_relaxed_by_sites_in_the_supercell_eV": {"90": 1.25, "240": 1.24, "90, for the larger cell's form and saddle": 1.24}, "structures": {"about": "The cells are the host's r²SCAN ones. The atoms are those within 4.5 Å of the guest, in Å from it, as r²SCAN relaxed them. The saddle needn't lie beside the lowest form.", "space_group": "P-3m1 (164)", "conventional_cell_ang": [[3.936, 0.0, 0.0], [-1.968, 3.408, 0.0], [0.0, 0.0, 6.124]], "supercell_ang": [[15.743, 0.0, 0.0], [-7.872, 13.634, 0.0], [0.0, 0.0, 18.372]], "lowest_form": ["S 0.00 0.00 0.00", "O -1.03 1.02 -0.69", "O -1.03 -1.02 0.70", "La -1.20 -1.41 -1.98", "La -1.20 1.41 1.98", "O 0.79 -2.49 -0.92", "O 0.79 2.49 0.92", "O 2.71 1.16 -0.91", "O 2.71 -1.16 0.91", "La 0.90 -2.50 1.61", "La 0.90 2.50 -1.61", "O 0.80 0.11 3.15", "O 0.80 -0.11 -3.15", "La 2.67 -1.16 -1.54", "La 2.67 1.16 1.54", "O -3.08 -2.29 -0.91", "O -3.08 2.29 0.91", "La -3.13 -2.28 1.54", "La -3.13 2.28 -1.54", "O -3.07 -0.01 -3.01", "O -3.07 0.01 3.01"], "highest_saddle": ["S 0.00 0.00 0.00", "O -1.62 0.00 0.00", "O 0.27 0.74 1.85", "O 0.27 -0.74 -1.85", "La 0.56 1.69 -1.95", "La 0.56 -1.69 1.95", "O 2.75 0.00 0.00", "La -1.56 2.35 1.49", "La -1.56 -2.35 -1.49", "O 0.48 -3.43 0.10", "O 0.48 3.43 -0.10", "La 2.43 2.16 1.41", "La 2.43 -2.16 -1.41", "O -1.59 -2.38 2.31", "O -1.59 2.38 -2.31", "La -3.52 1.18 -1.60", "La -3.52 -1.18 1.60", "O -3.45 1.12 2.14", "O -3.45 -1.12 -2.14", "O 2.64 -2.42 2.35", "O 2.64 2.42 -2.35", "O 0.50 1.29 -4.26", "O 0.50 -1.29 4.26"]}, "warnings_in_any_run_including_those_set_aside": {"cutoff_below_recommended": "The cutoff of 420 eV is below the recommended 500 eV.", "neb_end_point": "The last end point is at least 0.046 eV higher than another geometry on the same side of the energy maximum, so the barrier from this end point is underestimated.", "lost_moment": "An atom or the cell lost its initial magnetic moment."}, "run_times": ["a first look at one charge, with several r²SCAN relaxations side by side, in our DFT code (91 atoms): 494 s on 16 vCPUs (AMD EPYC).", "a stretch of the search, which is many r²SCAN relaxations and elastic bands, in our DFT code, 5 runs (91 to 241 atoms): 867 to 6,819 s each on 16 vCPUs (AMD EPYC).", "r²SCAN single point, in our DFT code, 2 runs (91 atoms): 40 to 48 s each on 16 vCPUs (AMD EPYC).", "r²SCAN single point, at the higher cutoff and on the finer mesh, in our DFT code, 6 runs (241 atoms): 144 to 176 s each on 16 vCPUs (AMD EPYC).", "relaxations in r²SCAN and then in HSE06, in our DFT code, 2 runs (91 atoms): 145 to 179 s each on 16 vCPUs (AMD EPYC).", "elastic bands in r²SCAN and then in HSE06, with their ends' relaxations, in our DFT code, 4 runs (91 atoms): 520 to 969 s each on 16 vCPUs (AMD EPYC).", "HSE06 single point, in our DFT code (91 atoms): 85 s on 16 vCPUs (AMD EPYC).", "r²SCAN single points that test a closed shell against spin-polarised states, in our DFT code, 2 runs (91 to 241 atoms): 73 to 385 s each on 16 vCPUs (AMD EPYC).", "r²SCAN and HSE06 single points that test a closed shell against spin-polarised states, in our DFT code (91 atoms): 306 s on 16 vCPUs (AMD EPYC)."]}